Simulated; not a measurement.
{"material": "TiN on Si(001)", "family": "metallic compounds on silicon and germanium", "design": {"semiconductor": "Si", "face": "(001)", "contact": "TiN"}, "name": "TiN on Si(001)", "semiconductor": "Si", "semiconductor_face": "(001)", "contact": "TiN", "contact_structure": "rock salt", "contact_space_group": "Fm-3m", "spin": "none, so any magnetic order is left out", "terminating_element": null, "segregated_element": null, "method": "Periodic cells of alternating semiconductor and contact, each with two interfaces and its own orientation of the contact, which takes the strain. The learned potential PET-MAD chose each cell's endings and arrangement. Our DFT code then relaxed all but the semiconductor's middle in r²SCAN (PAW, 480 eV). A barrier joins r²SCAN's Fermi level to the bulk's HSE06 band edges through the electrostatic potential in that middle, with spin–orbit coupling in the valence edge. It and the interface energy are means of the cell's two interfaces. The interface energy is against the bulk semiconductor and the strained contact, whose strain energy is the learned potential's, at the chemical potentials given, and against the pure element for any added atoms. A relaxation has settled once its forces are under 0.12 eV/Å and the next step promises under 0.03 eV, or once they are under 0.35 eV/Å and two steps have gained under 0.03 eV.", "check_against_measurements": {"summary": "This method failed its comparison with measurements on such contacts. Against published barriers of 12 compound contacts on Si and Ge, half of them sputtered nitrides and most with one reading, it was 0.30 eV off (root mean square). The difference between two contacts was 0.36 eV off, which is worse than the 0.26 eV of predicting none, and had the right sign in only 7 of 18 pairs that differ by 0.2 eV or more. Three of the nitrides, including the worst miss, had an amorphous layer at the interface, which the calculation lacks, but it fails without them too. SiGe and interface energies are unchecked. So these values are this method's, and aren't known to be a real contact's.", "properties": {}}, "notes": ["every interface is clean and at 0 K; the search lets the outer 3 to 4 Å of each crystal mix, which for a reactive metal can take up most or all of the contact, as that may be only 11 Å thick", "the search is short and can miss the lowest arrangement, and the barriers have no image lowering or band bending", "the k-mesh is shifted to leave out the zone's centre, so states at a band's very edge aren't sampled; a negative barrier means that the Fermi level lies in the band, and its size is rough", "VASP supplied the band edges' small steps from the k-mesh to the true extrema, and the spin–orbit shift"], "caution": "Some of these results are doubtful; see the notes after them.", "electron_barrier_eV": 0.63, "hole_barrier_eV": 0.49, "hse06_band_gap_eV": 1.12, "interface_energy_J_per_m2": 2.17, "values_are": "means over the cells", "cells_without_a_result": 0, "barrier_standard_error_eV": 0.11, "barrier_standard_error_is": "from the difference between a cell's two interfaces", "chemical_potentials_against_the_elements_eV": {"Si": 0.0, "Ti": -1.95, "N": -1.95}, "cells": [{"contact_face": "(100)", "contact_strains_percent": [0.8, 0.8], "area_angstrom2": 118.4, "formula": "N91Si126Ti91", "electron_barrier_eV": 0.66, "hole_barrier_eV": 0.46, "interface_energy_J_per_m2": 2.21, "rough_electron_barriers_at_the_semiconductors_upper_and_lower_faces_from_the_field_in_its_middle_eV": [0.44, 0.88], "k_mesh": [4, 4, 1], "largest_force_eV_per_angstrom": 0.08, "relaxation_settled": true, "thickest_mixed_layer_angstrom": 0.0, "contact_atoms": 182, "contact_atoms_over_3.6_angstrom_from_the_semiconductors": 130, "structure_from_the_learned_potential": {"lattice_angstrom": [[7.693, 7.693, 0.0], [-7.693, 7.693, 0.0], [2.609, -0.969, 37.2]], "species": ["N", "N", "N", "N", "N", "N", "N", "N", "Ti", "Ti", "Ti", "N", "N", "N", "N", "Ti", "Ti", "N", "Ti", "Ti", "Ti", "Ti", "Ti", "Ti", "Ti", "Ti", "Ti", "Ti", "Ti", "Ti", "Ti", "N", "Ti", "N", "Ti", "Ti", "Ti", "N", "N", "Ti", "N", "Ti", "N", "N", "Ti", "N", "N", "N", "N", "N", "Ti", "N", "Si", "Si", "Si", "Si", "Si", "Si", "Si", "Si", "Si", "Si", "Si", "Si", "Si", "Si", "Si", "Si", "Si", "Si", "Si", "Si", "Si", "Si", "Si", "Si", "Si", "Si", "Si", "Si", "Si", "Si", "Si", "Si", "Si", "Si", "Si", "Si", "Si", "Si", "Si", "Si", "Si", "Si", "Si", "Si", "Si", "Si", "Si", "Si", "Si", "Si", "Si", "Si", "Si", "Si", "Si", "Si", "Si", "Si", "Si", "Si", "Si", "Si", "Si", "Si", "Si", "Si", "Si", "Si", "Si", "Si", "Si", "Si", "Si", "Si", "Si", "Si", "Si", "Si", "Si", "Si", "Si", "Si", "Si", "Si", "Si", "Si", "Si", "Si", "Si", "Si", "Si", "Si", "Si", "Si", "Si", "Si", "Si", "Si", "Si", "Si", "Si", "Si", "Si", "Si", "Si", "Si", "Si", "Si", "Si", "Si", "Si", "Si", "Si", "Si", "Si", "Si", "Si", "Si", "Si", "Si", "Si", "Si", "Si", "Si", "Si", "Si", "N", "N", "N", "N", "Ti", "Ti", "N", "Ti", "Ti", "N", "N", "N", "N", "N", "N", "N", "N", "Ti", "Ti", "Ti", "Ti", "Ti", "Ti", "Ti", "Ti", "Ti", "Ti", "Ti", "Ti", "Ti", "Ti", "Ti", "Ti", "N", "N", "Ti", "Ti", "N", "N", "N", "N", "Ti", "Ti", "Ti", "Ti", "N", "N", "N", "N", "N", "N", "N", "N", "N", "N", "N", "N", "N", "N", "N", "N", "N", "N", "N", "N", "Ti", "Ti", "Ti", "Ti", "Ti", "Ti", "Ti", "Ti", "Ti", "Ti", "Ti", "Ti", "Ti", "N", "N", "N", "N", "N", "N", "N", "N", "N", "N", "N", "N", "N", "Ti", "Ti", "Ti", "Ti", "Ti", "Ti", "Ti", "Ti", "Ti", "Ti", "Ti", "Ti", "Ti", "N", "N", "N", "N", "N", "N", "N", "N", "N", "N", "N", "N", "N", "Ti", "Ti", "Ti", "Ti", "Ti", "Ti", "Ti", "Ti", "Ti", "Ti", "Ti", "Ti", "Ti"], "cartesian_positions_angstrom": [[-1.121, 10.846, -14.764], [-4.088, 10.272, -14.743], [1.84, 11.456, -14.745], [-3.507, 7.318, -14.735], [-6.476, 6.736, -14.734], [0.637, 2.014, -14.723], [3.037, 5.54, -14.728], [2.451, 8.51, -14.726], [0.057, 12.647, -14.788], [7.152, 7.935, -14.778], [3.623, 10.3, -14.824], [-0.519, 7.904, -14.722], [5.98, 6.129, -14.727], [5.376, 9.122, -14.711], [0.067, 4.974, -14.71], [-2.919, 12.038, -14.778], [0.663, 9.653, -14.777], [-2.916, 4.371, -14.698], [-2.313, 9.072, -14.77], [1.258, 6.726, -14.762], [-4.688, 5.546, -14.761], [-1.71, 6.139, -14.752], [-5.294, 8.524, -14.756], [4.208, 7.318, -14.748], [1.833, 3.777, -14.746], [-1.131, 3.218, -14.725], [-1.126, 10.819, -12.773], [1.757, 11.498, -12.753], [-3.52, 7.326, -12.731], [2.42, 8.466, -12.726], [5.45, 9.056, -12.703], [7.11, 7.928, -12.729], [5.991, 6.095, -12.687], [-2.839, 12.013, -12.699], [-6.492, 6.744, -12.656], [-4.071, 10.261, -12.649], [3.054, 5.547, -12.633], [0.054, 12.565, -12.678], [-2.306, 9.061, -12.671], [0.076, 4.992, -12.623], [-1.74, 6.167, -12.657], [-2.87, 4.47, -12.611], [0.7, 9.71, -12.688], [-4.766, 5.563, -12.679], [0.653, 2.039, -12.622], [1.328, 6.756, -12.657], [-5.285, 8.492, -12.631], [4.236, 7.334, -12.629], [-1.129, 3.242, -12.614], [1.827, 3.776, -12.605], [-0.522, 7.889, -12.552], [3.636, 10.254, -12.166], [3.796, 10.442, -10.33], [-0.035, 6.22, -10.072], [0.093, 14.315, -10.101], [0.113, 1.361, -10.074], [3.773, 5.084, -10.07], [-3.71, 5.199, -10.065], [-0.112, 8.748, -10.05], [-3.874, 10.322, -10.013], [1.899, 9.608, -9.016], [5.748, 9.642, -9.012], [-1.896, 13.483, -8.971], [-5.726, 5.788, -8.913], [-1.955, 9.6, -8.827], [1.926, 5.789, -8.802], [1.947, 1.971, -8.751], [-1.89, 5.755, -8.725], [5.682, 7.718, -7.582], [1.86, 11.525, -7.569], [-1.814, 11.571, -7.526], [2.008, 7.745, -7.516], [-1.883, 3.783, -7.489], [-5.695, 7.688, -7.481], [-1.996, 7.705, -7.429], [1.854, 3.884, -7.42], [-0.022, 0.003, -6.196], [-0.028, 3.834, -6.064], [3.825, 11.525, -6.179], [-3.859, 7.691, -6.051], [-3.811, 11.551, -6.165], [3.863, 7.701, -6.103], [0.019, 7.708, -6.162], [0.028, 11.54, -6.102], [0.0, 1.923, -4.76], [0.0, 5.77, -4.76], [-3.846, 5.77, -4.76], [-3.846, 9.616, -4.76], [3.846, 5.77, -4.76], [3.846, 9.616, -4.76], [0.0, 9.616, -4.76], [0.0, 13.462, -4.76], [-5.77, 5.77, -3.4], [1.923, 1.923, -3.4], [-1.923, 1.923, -3.4], [-1.923, 5.77, -3.4], [-1.923, 9.616, -3.4], [5.77, 5.77, -3.4], [1.923, 5.77, -3.4], [1.923, 9.616, -3.4], [-5.77, 7.693, -2.04], [1.923, 3.846, -2.04], [-1.923, 3.846, -2.04], [-1.923, 7.693, -2.04], [-1.923, 11.539, -2.04], [5.77, 7.693, -2.04], [1.923, 7.693, -2.04], [1.923, 11.539, -2.04], [3.846, 11.539, -0.68], [-3.846, 7.693, -0.68], [0.0, 0.0, -0.68], [0.0, 3.846, -0.68], [0.0, 7.693, -0.68], [0.0, 11.539, -0.68], [3.846, 3.846, -0.68], [3.846, 7.693, -0.68], [-3.846, 5.77, 0.68], [-3.846, 9.616, 0.68], [0.0, 1.923, 0.68], [0.0, 5.77, 0.68], [0.0, 9.616, 0.68], [0.0, 13.462, 0.68], [3.846, 5.77, 0.68], [3.846, 9.616, 0.68], [-1.923, 1.923, 2.04], [-1.923, 5.77, 2.04], [1.923, 13.462, 2.04], [-5.77, 9.616, 2.04], [1.923, 5.77, 2.04], [1.923, 9.616, 2.04], [-1.923, 9.616, 2.04], [5.77, 5.77, 2.04], [-1.923, 3.846, 3.4], [-1.923, 7.693, 3.4], [-5.77, 7.693, 3.4], [1.923, 3.846, 3.4], [1.923, 7.693, 3.4], [1.923, 11.539, 3.4], [-1.923, 11.539, 3.4], [5.77, 7.693, 3.4], [0.0, 0.0, 4.76], [0.0, 3.846, 4.76], [-3.846, 3.846, 4.76], [-3.846, 7.693, 4.76], [3.846, 3.846, 4.76], [3.846, 7.693, 4.76], [0.0, 7.693, 4.76], [0.0, 11.539, 4.76], [-0.002, 1.922, 6.111], [0.05, 5.758, 6.144], [-3.848, 5.769, 6.193], [-3.93, 9.614, 6.118], [3.843, 5.768, 6.177], [3.927, 9.617, 6.117], [-0.001, 9.616, 5.989], [-0.054, 13.472, 6.145], [-1.9, 9.59, 7.285], [1.898, 9.637, 7.286], [-1.843, 5.666, 7.526], [-5.853, 5.865, 7.526], [1.942, 5.668, 7.604], [5.744, 5.868, 7.601], [5.836, 9.597, 7.588], [1.854, 1.936, 7.588], [-1.86, 7.707, 8.688], [1.859, 11.518, 8.69], [-1.921, 11.459, 8.698], [1.922, 7.766, 8.7], [-6.214, 7.741, 8.969], [-1.476, 3.789, 8.967], [1.767, 3.786, 9.123], [5.919, 7.745, 9.123], [3.98, 10.976, 9.451], [-3.978, 8.253, 9.448], [-3.687, 10.538, 9.941], [3.686, 8.687, 9.941], [0.061, 8.393, 9.945], [-0.062, 10.824, 9.946], [-0.25, 11.097, 11.724], [0.251, 8.126, 11.724], [-3.284, 10.521, 11.749], [3.288, 8.702, 11.748], [-0.269, 3.41, 11.727], [0.27, 0.421, 11.731], [3.848, 5.764, 11.811], [2.537, 4.004, 11.821], [5.157, 7.523, 11.821], [0.851, 5.206, 11.856], [-0.848, 14.013, 11.858], [-1.438, 1.661, 11.876], [1.442, 2.172, 11.876], [-2.06, 4.614, 11.946], [-5.631, 6.911, 11.947], [-2.676, 7.499, 11.947], [2.675, 11.718, 11.947], [4.564, 10.571, 11.938], [-4.565, 8.644, 11.938], [-2.101, 12.38, 11.936], [2.101, 6.84, 11.938], [1.622, 9.991, 11.993], [-1.625, 9.225, 11.995], [-0.948, 6.277, 12.021], [0.95, 12.939, 12.02], [-3.845, 5.761, 12.051], [3.844, 5.762, 13.95], [3.284, 8.715, 13.957], [-3.288, 10.503, 13.958], [-0.3, 11.07, 13.967], [0.294, 8.147, 13.968], [1.451, 2.214, 13.974], [-1.453, 1.618, 13.975], [-0.286, 3.398, 13.931], [0.289, 0.433, 13.93], [-0.904, 14.065, 13.986], [0.9, 5.153, 13.988], [-2.073, 12.266, 13.933], [2.073, 6.951, 13.934], [2.654, 3.985, 13.933], [5.04, 7.54, 13.933], [2.676, 11.657, 14.043], [-2.68, 7.558, 14.045], [-2.047, 4.552, 14.05], [-5.648, 6.971, 14.05], [1.488, 9.897, 13.971], [-1.49, 9.319, 13.972], [-0.883, 6.356, 13.999], [0.882, 12.86, 13.998], [4.455, 10.489, 13.993], [-4.454, 8.728, 13.994], [-3.846, 5.761, 14.031], [0.891, 5.169, 16.107], [0.301, 8.128, 16.086], [-2.663, 7.539, 16.139], [-3.259, 10.501, 16.086], [3.848, 5.761, 16.091], [3.263, 8.715, 16.084], [2.665, 11.677, 16.137], [-0.299, 11.088, 16.086], [-0.889, 14.048, 16.106], [-1.474, 1.618, 16.111], [-2.064, 4.576, 16.14], [-5.627, 6.948, 16.14], [1.476, 2.213, 16.108], [5.036, 7.532, 16.068], [4.447, 10.492, 16.095], [1.48, 9.9, 16.063], [0.88, 12.866, 16.092], [0.288, 0.439, 16.091], [-0.289, 3.394, 16.092], [-0.882, 6.352, 16.093], [-3.847, 5.763, 16.116], [-4.448, 8.726, 16.096], [2.656, 3.992, 16.069], [2.078, 6.94, 16.05], [-1.481, 9.316, 16.063], [-2.078, 12.278, 16.05], [2.076, 6.944, 18.196], [1.482, 9.9, 18.201], [-1.477, 9.314, 18.203], [-2.069, 12.271, 18.199], [5.034, 7.535, 18.21], [4.441, 10.491, 18.222], [-3.845, 5.762, 18.231], [0.887, 12.861, 18.218], [0.297, 0.438, 18.223], [-0.291, 3.396, 18.222], [-0.884, 6.355, 18.222], [-4.438, 8.727, 18.223], [2.667, 3.988, 18.211], [-1.476, 1.619, 18.229], [-2.068, 4.578, 18.226], [2.662, 11.675, 18.224], [-5.624, 6.949, 18.226], [1.48, 2.218, 18.22], [0.893, 5.173, 18.216], [0.299, 8.129, 18.208], [-2.663, 7.543, 18.229], [-3.255, 10.501, 18.213], [3.848, 5.762, 18.208], [3.256, 8.715, 18.206], [-0.298, 11.086, 18.207], [-0.889, 14.046, 18.214], [3.261, 8.714, 20.309], [2.662, 11.676, 20.313], [-0.292, 11.082, 20.306], [-0.881, 14.046, 20.32], [-1.474, 1.623, 20.33], [-2.072, 4.581, 20.327], [-2.665, 7.54, 20.325], [-5.623, 6.95, 20.318], [1.482, 2.221, 20.333], [0.893, 5.174, 20.322], [0.299, 8.123, 20.308], [-3.252, 10.5, 20.321], [3.854, 5.76, 20.314], [-0.289, 3.405, 20.365], [-0.887, 6.358, 20.356], [-3.854, 5.768, 20.349], [-4.438, 8.733, 20.356], [2.667, 3.994, 20.361], [2.076, 6.941, 20.334], [1.478, 9.893, 20.337], [-1.483, 9.312, 20.347], [-2.065, 12.268, 20.348], [5.036, 7.53, 20.362], [4.438, 10.499, 20.356], [0.885, 12.861, 20.347], [0.299, 0.443, 20.37]]}, "structure_relaxed_in_r2scan": {"lattice_angstrom": [[7.693, 7.693, 0.0], [-7.693, 7.693, 0.0], [2.603, -0.959, 37.106]], "species": ["N", "N", "N", "N", "N", "N", "N", "N", "Ti", "Ti", "Ti", "N", "N", "N", "N", "Ti", "Ti", "N", "Ti", "Ti", "Ti", "Ti", "Ti", "Ti", "Ti", "Ti", "Ti", "Ti", "Ti", "Ti", "Ti", "N", "Ti", "N", "Ti", "Ti", "Ti", "N", "N", "Ti", "N", "Ti", "N", "N", "Ti", "N", "N", "N", "N", "N", "Ti", "N", "Si", "Si", "Si", "Si", "Si", "Si", "Si", "Si", "Si", "Si", "Si", "Si", "Si", "Si", "Si", "Si", "Si", "Si", "Si", "Si", "Si", "Si", "Si", "Si", "Si", "Si", "Si", "Si", "Si", "Si", "Si", "Si", "Si", "Si", "Si", "Si", "Si", "Si", "Si", "Si", "Si", "Si", "Si", "Si", "Si", "Si", "Si", "Si", "Si", "Si", "Si", "Si", "Si", "Si", "Si", "Si", "Si", "Si", "Si", "Si", "Si", "Si", "Si", "Si", "Si", "Si", "Si", "Si", "Si", "Si", "Si", "Si", "Si", "Si", "Si", "Si", "Si", "Si", "Si", "Si", "Si", "Si", "Si", "Si", "Si", "Si", "Si", "Si", "Si", "Si", "Si", "Si", "Si", "Si", "Si", "Si", "Si", "Si", "Si", "Si", "Si", "Si", "Si", "Si", "Si", "Si", "Si", "Si", "Si", "Si", "Si", "Si", "Si", "Si", "Si", "Si", "Si", "Si", "Si", "Si", "Si", "Si", "Si", "Si", "Si", "Si", "N", "N", "N", "N", "Ti", "Ti", "N", "Ti", "Ti", "N", "N", "N", "N", "N", "N", "N", "N", "Ti", "Ti", "Ti", "Ti", "Ti", "Ti", "Ti", "Ti", "Ti", "Ti", "Ti", "Ti", "Ti", "Ti", "Ti", "Ti", "N", "N", "Ti", "Ti", "N", "N", "N", "N", "Ti", "Ti", "Ti", "Ti", "N", "N", "N", "N", "N", "N", "N", "N", "N", "N", "N", "N", "N", "N", "N", "N", "N", "N", "N", "N", "Ti", "Ti", "Ti", "Ti", "Ti", "Ti", "Ti", "Ti", "Ti", "Ti", "Ti", "Ti", "Ti", "N", "N", "N", "N", "N", "N", "N", "N", "N", "N", "N", "N", "N", "Ti", "Ti", "Ti", "Ti", "Ti", "Ti", "Ti", "Ti", "Ti", "Ti", "Ti", "Ti", "Ti", "N", "N", "N", "N", "N", "N", "N", "N", "N", "N", "N", "N", "N", "Ti", "Ti", "Ti", "Ti", "Ti", "Ti", "Ti", "Ti", "Ti", "Ti", "Ti", "Ti", "Ti"], "cartesian_positions_angstrom": [[-1.123, 10.841, -14.683], [-4.086, 10.262, -14.684], [1.837, 11.452, -14.68], [-3.501, 7.31, -14.661], [-6.465, 6.729, -14.672], [0.648, 2.009, -14.668], [3.038, 5.535, -14.67], [2.45, 8.496, -14.661], [0.06, 12.638, -14.733], [7.168, 7.939, -14.714], [3.638, 10.299, -14.734], [-0.524, 7.897, -14.666], [5.983, 6.123, -14.657], [5.389, 9.105, -14.648], [0.072, 4.962, -14.648], [-2.934, 12.021, -14.726], [0.66, 9.629, -14.71], [-2.897, 4.363, -14.644], [-2.319, 9.06, -14.726], [1.261, 6.707, -14.71], [-4.673, 5.544, -14.697], [-1.702, 6.121, -14.701], [-5.284, 8.532, -14.72], [4.211, 7.303, -14.692], [1.849, 3.771, -14.71], [-1.105, 3.206, -14.686], [-1.14, 10.819, -12.711], [1.751, 11.498, -12.703], [-3.51, 7.304, -12.652], [2.414, 8.448, -12.673], [5.451, 9.041, -12.654], [7.122, 7.925, -12.698], [6.024, 6.095, -12.616], [-2.83, 12.01, -12.665], [-6.498, 6.754, -12.603], [-4.081, 10.217, -12.578], [3.092, 5.554, -12.558], [0.055, 12.556, -12.639], [-2.312, 9.053, -12.623], [0.098, 4.995, -12.549], [-1.74, 6.151, -12.629], [-2.837, 4.461, -12.563], [0.714, 9.72, -12.65], [-4.776, 5.538, -12.652], [0.648, 2.041, -12.552], [1.332, 6.748, -12.618], [-5.279, 8.484, -12.583], [4.234, 7.325, -12.564], [-1.123, 3.225, -12.567], [1.829, 3.765, -12.564], [-0.542, 7.879, -12.506], [3.632, 10.25, -12.173], [3.783, 10.458, -10.345], [-0.033, 6.239, -10.054], [0.038, 14.312, -10.079], [0.087, 1.34, -10.051], [3.785, 5.081, -10.041], [-3.742, 5.233, -10.087], [-0.106, 8.731, -10.027], [-3.875, 10.347, -9.992], [1.883, 9.602, -9.008], [5.738, 9.644, -9.008], [-1.916, 13.481, -8.932], [-5.744, 5.796, -8.917], [-1.966, 9.603, -8.825], [1.922, 5.784, -8.788], [1.942, 1.964, -8.752], [-1.913, 5.766, -8.738], [5.685, 7.726, -7.57], [1.852, 11.532, -7.571], [-1.821, 11.563, -7.514], [1.999, 7.738, -7.505], [-1.889, 3.798, -7.491], [-5.69, 7.69, -7.474], [-1.998, 7.706, -7.424], [1.842, 3.872, -7.414], [-0.018, 0.005, -6.197], [-0.033, 3.833, -6.06], [3.819, 11.526, -6.186], [-3.858, 7.689, -6.044], [-3.823, 11.55, -6.169], [3.859, 7.702, -6.097], [0.014, 7.708, -6.163], [0.022, 11.541, -6.095], [0.0, 1.923, -4.76], [0.0, 5.77, -4.76], [-3.846, 5.77, -4.76], [-3.846, 9.616, -4.76], [3.846, 5.77, -4.76], [3.846, 9.616, -4.76], [0.0, 9.616, -4.76], [0.0, 13.462, -4.76], [-5.77, 5.77, -3.4], [1.923, 1.923, -3.4], [-1.923, 1.923, -3.4], [-1.923, 5.77, -3.4], [-1.923, 9.616, -3.4], [5.77, 5.77, -3.4], [1.923, 5.77, -3.4], [1.923, 9.616, -3.4], [-5.77, 7.693, -2.04], [1.923, 3.846, -2.04], [-1.923, 3.846, -2.04], [-1.923, 7.693, -2.04], [-1.923, 11.539, -2.04], [5.77, 7.693, -2.04], [1.923, 7.693, -2.04], [1.923, 11.539, -2.04], [3.846, 11.539, -0.68], [-3.846, 7.693, -0.68], [0.0, 0.0, -0.68], [0.0, 3.846, -0.68], [0.0, 7.693, -0.68], [0.0, 11.539, -0.68], [3.846, 3.846, -0.68], [3.846, 7.693, -0.68], [-3.846, 5.77, 0.68], [-3.846, 9.616, 0.68], [0.0, 1.923, 0.68], [0.0, 5.77, 0.68], [0.0, 9.616, 0.68], [0.0, 13.462, 0.68], [3.846, 5.77, 0.68], [3.846, 9.616, 0.68], [-1.923, 1.923, 2.04], [-1.923, 5.77, 2.04], [1.923, 13.462, 2.04], [-5.77, 9.616, 2.04], [1.923, 5.77, 2.04], [1.923, 9.616, 2.04], [-1.923, 9.616, 2.04], [5.77, 5.77, 2.04], [-1.923, 3.846, 3.4], [-1.923, 7.693, 3.4], [-5.77, 7.693, 3.4], [1.923, 3.846, 3.4], [1.923, 7.693, 3.4], [1.923, 11.539, 3.4], [-1.923, 11.539, 3.4], [5.77, 7.693, 3.4], [0.0, 0.0, 4.76], [0.0, 3.846, 4.76], [-3.846, 3.846, 4.76], [-3.846, 7.693, 4.76], [3.846, 3.846, 4.76], [3.846, 7.693, 4.76], [0.0, 7.693, 4.76], [0.0, 11.539, 4.76], [-0.001, 1.923, 6.108], [0.054, 5.76, 6.141], [-3.847, 5.769, 6.179], [-3.929, 9.615, 6.122], [3.846, 5.769, 6.168], [3.927, 9.617, 6.122], [-0.001, 9.616, 6.013], [-0.056, 13.471, 6.141], [-1.909, 9.576, 7.313], [1.907, 9.654, 7.312], [-1.846, 5.66, 7.505], [-5.847, 5.877, 7.504], [1.951, 5.659, 7.597], [5.739, 5.877, 7.596], [5.838, 9.599, 7.568], [1.852, 1.936, 7.568], [-1.875, 7.679, 8.71], [1.874, 11.551, 8.71], [-1.928, 11.478, 8.711], [1.926, 7.751, 8.71], [-6.211, 7.736, 8.941], [-1.484, 3.798, 8.942], [1.794, 3.775, 9.114], [5.898, 7.758, 9.114], [3.985, 11.003, 9.464], [-3.986, 8.218, 9.463], [-3.702, 10.517, 9.927], [3.701, 8.706, 9.925], [0.064, 8.388, 9.967], [-0.065, 10.835, 9.967], [-0.267, 11.082, 11.735], [0.267, 8.139, 11.734], [-3.279, 10.509, 11.729], [3.282, 8.714, 11.73], [-0.268, 3.415, 11.788], [0.27, 0.425, 11.792], [3.848, 5.766, 11.8], [2.549, 4.004, 11.854], [5.142, 7.529, 11.851], [0.846, 5.219, 11.87], [-0.845, 14.005, 11.878], [-1.447, 1.658, 11.885], [1.45, 2.176, 11.89], [-2.07, 4.619, 11.951], [-5.619, 6.908, 11.943], [-2.646, 7.505, 11.958], [2.647, 11.717, 11.951], [4.561, 10.6, 11.955], [-4.56, 8.613, 11.947], [-2.104, 12.388, 11.942], [2.11, 6.837, 11.94], [1.615, 9.99, 12.007], [-1.615, 9.228, 12.008], [-0.939, 6.275, 12.018], [0.943, 12.943, 12.014], [-3.846, 5.763, 12.03], [3.844, 5.764, 13.947], [3.297, 8.72, 13.961], [-3.298, 10.498, 13.97], [-0.305, 11.071, 13.964], [0.309, 8.153, 13.969], [1.452, 2.208, 13.998], [-1.448, 1.628, 13.996], [-0.286, 3.4, 13.934], [0.29, 0.434, 13.932], [-0.904, 14.072, 14.004], [0.908, 5.147, 13.992], [-2.079, 12.275, 13.934], [2.08, 6.946, 13.939], [2.652, 3.99, 13.943], [5.043, 7.539, 13.941], [2.685, 11.654, 14.023], [-2.685, 7.566, 14.033], [-2.032, 4.547, 14.051], [-5.657, 6.98, 14.041], [1.494, 9.903, 13.977], [-1.492, 9.319, 13.974], [-0.88, 6.354, 13.984], [0.884, 12.866, 13.986], [4.459, 10.499, 13.992], [-4.456, 8.724, 13.99], [-3.846, 5.763, 14.006], [0.887, 5.169, 16.092], [0.304, 8.132, 16.077], [-2.663, 7.539, 16.123], [-3.262, 10.499, 16.078], [3.848, 5.764, 16.083], [3.265, 8.722, 16.075], [2.668, 11.679, 16.122], [-0.302, 11.09, 16.075], [-0.887, 14.052, 16.097], [-1.473, 1.62, 16.108], [-2.064, 4.574, 16.125], [-5.626, 6.952, 16.12], [1.474, 2.213, 16.1], [5.034, 7.524, 16.071], [4.441, 10.494, 16.088], [1.483, 9.907, 16.037], [0.885, 12.869, 16.091], [0.287, 0.432, 16.098], [-0.284, 3.402, 16.11], [-0.88, 6.354, 16.084], [-3.848, 5.761, 16.117], [-4.441, 8.719, 16.101], [2.661, 4.004, 16.075], [2.085, 6.939, 16.06], [-1.477, 9.319, 16.041], [-2.083, 12.283, 16.049], [2.075, 6.946, 18.176], [1.481, 9.901, 18.186], [-1.479, 9.315, 18.182], [-2.069, 12.274, 18.179], [5.029, 7.536, 18.197], [4.441, 10.496, 18.207], [-3.844, 5.766, 18.201], [0.886, 12.859, 18.197], [0.298, 0.438, 18.212], [-0.289, 3.399, 18.209], [-0.885, 6.357, 18.199], [-4.437, 8.73, 18.201], [2.671, 3.991, 18.19], [-1.477, 1.612, 18.201], [-2.074, 4.568, 18.202], [2.651, 11.661, 18.209], [-5.622, 6.956, 18.201], [1.479, 2.218, 18.194], [0.889, 5.18, 18.198], [0.301, 8.148, 18.198], [-2.647, 7.553, 18.208], [-3.251, 10.496, 18.199], [3.86, 5.763, 18.205], [3.264, 8.724, 18.195], [-0.304, 11.08, 18.201], [-0.888, 14.049, 18.19], [3.256, 8.718, 20.291], [2.66, 11.678, 20.286], [-0.291, 11.086, 20.282], [-0.882, 14.047, 20.295], [-1.476, 1.624, 20.318], [-2.074, 4.581, 20.303], [-2.664, 7.54, 20.293], [-5.62, 6.952, 20.293], [1.482, 2.222, 20.306], [0.892, 5.175, 20.296], [0.296, 8.126, 20.276], [-3.249, 10.503, 20.292], [3.855, 5.762, 20.294], [-0.287, 3.403, 20.314], [-0.883, 6.343, 20.312], [-3.864, 5.765, 20.294], [-4.448, 8.726, 20.297], [2.662, 4.011, 20.302], [2.074, 6.941, 20.279], [1.486, 9.896, 20.316], [-1.479, 9.311, 20.314], [-2.055, 12.274, 20.304], [5.031, 7.53, 20.328], [4.442, 10.503, 20.324], [0.896, 12.872, 20.299], [0.3, 0.436, 20.338]]}}, {"contact_face": "(100)", "contact_strains_percent": [1.6, 1.6], "area_angstrom2": 74.0, "formula": "N56Si80Ti56", "electron_barrier_eV": 0.6, "hole_barrier_eV": 0.52, "interface_energy_J_per_m2": 2.13, "k_mesh": [4, 4, 1], "largest_force_eV_per_angstrom": 0.116, "relaxation_settled": true, "thickest_mixed_layer_angstrom": 0.0, "contact_atoms": 112, "contact_atoms_over_3.6_angstrom_from_the_semiconductors": 80, "structure_from_the_learned_potential": {"lattice_angstrom": [[3.846, 7.693, 0.0], [-7.693, 3.846, 0.0], [0.908, 2.614, 37.397]], "species": ["N", "N", "N", "N", "Ti", "N", "Ti", "Ti", "Ti", "Ti", "N", "Ti", "N", "N", "Ti", "Ti", "Ti", "Ti", "Ti", "Ti", "Ti", "Ti", "N", "Ti", "N", "N", "N", "N", "N", "Ti", "N", "N", "Si", "Si", "Si", "Si", "Si", "Si", "Si", "Si", "Si", "Si", "Si", "Si", "Si", "Si", "Si", "Si", "Si", "Si", "Si", "Si", "Si", "Si", "Si", "Si", "Si", "Si", "Si", "Si", "Si", "Si", "Si", "Si", "Si", "Si", "Si", "Si", "Si", "Si", "Si", "Si", "Si", "Si", "Si", "Si", "Si", "Si", "Si", "Si", "Si", "Si", "Si", "Si", "Si", "Si", "Si", "Si", "Si", "Si", "Si", "Si", "Si", "Si", "Si", "Si", "Si", "Si", "Si", "Si", "Si", "Si", "Si", "Si", "Si", "Si", "Si", "Si", "Si", "Si", "Si", "Si", "N", "N", "Ti", "N", "N", "N", "N", "N", "N", "Ti", "Ti", "Ti", "Ti", "Ti", "Ti", "Ti", "Ti", "Ti", "N", "Ti", "N", "Ti", "Ti", "N", "Ti", "Ti", "N", "Ti", "N", "N", "N", "N", "N", "N", "N", "N", "N", "N", "N", "N", "Ti", "Ti", "Ti", "Ti", "Ti", "Ti", "Ti", "Ti", "N", "N", "N", "N", "N", "N", "N", "N", "Ti", "Ti", "Ti", "Ti", "Ti", "Ti", "Ti", "Ti", "N", "N", "N", "N", "N", "N", "N", "N", "Ti", "Ti", "Ti", "Ti", "Ti", "Ti", "Ti", "Ti"], "cartesian_positions_angstrom": [[-0.44, 1.579, -14.51], [-3.355, 10.238, -14.515], [0.491, 8.319, -14.467], [-5.266, 6.379, -14.456], [2.412, 7.365, -14.52], [1.464, 5.437, -14.452], [-4.312, 8.312, -14.508], [-2.389, 2.545, -14.498], [-6.203, 4.445, -14.51], [-1.418, 9.289, -14.505], [-2.385, 7.345, -14.435], [0.503, 3.512, -14.494], [-4.287, 3.5, -14.434], [-1.418, 4.477, -14.422], [-0.452, 6.402, -14.445], [-3.354, 5.411, -14.42], [-2.469, 7.473, -12.451], [-0.46, 1.564, -12.457], [-3.342, 10.286, -12.455], [-1.36, 4.348, -12.435], [-5.375, 6.382, -12.451], [1.579, 5.42, -12.45], [2.414, 7.372, -12.446], [0.568, 8.387, -12.409], [-6.204, 4.437, -12.439], [-1.49, 9.258, -12.42], [-2.307, 2.546, -12.409], [-4.317, 8.299, -12.394], [0.516, 3.516, -12.366], [-4.321, 3.378, -12.289], [-3.372, 5.475, -12.19], [-0.406, 6.38, -12.094], [-3.717, 5.121, -10.384], [-0.111, 6.66, -10.285], [0.03, 9.284, -9.969], [-0.024, 1.217, -9.918], [-3.786, 10.354, -9.91], [-5.662, 5.725, -8.998], [1.846, 5.9, -8.976], [-1.923, 5.818, -8.969], [-1.92, 9.622, -8.714], [-1.891, 1.87, -8.685], [1.912, 3.872, -7.665], [-1.856, 3.897, -7.52], [-5.659, 3.895, -7.453], [-2.019, 7.664, -7.46], [1.862, 7.654, -7.379], [-0.078, 7.677, -6.088], [-3.763, 3.865, -6.104], [-3.932, 7.696, -6.144], [-7.66, 3.842, -6.124], [0.055, 3.85, -6.166], [0.0, 9.616, -4.76], [-3.846, 5.77, -4.76], [-3.846, 9.616, -4.76], [0.0, 1.923, -4.76], [0.0, 5.77, -4.76], [1.923, 5.77, -3.4], [-1.923, 1.923, -3.4], [-1.923, 5.77, -3.4], [-1.923, 9.616, -3.4], [-5.77, 5.77, -3.4], [1.923, 7.693, -2.04], [-1.923, 3.846, -2.04], [-1.923, 7.693, -2.04], [-5.77, 3.846, -2.04], [-5.77, 7.693, -2.04], [-3.846, 7.693, -0.68], [-7.693, 3.846, -0.68], [0.0, 3.846, -0.68], [0.0, 7.693, -0.68], [-3.846, 3.846, -0.68], [-3.846, 9.616, 0.68], [0.0, 1.923, 0.68], [0.0, 5.77, 0.68], [0.0, 9.616, 0.68], [-3.846, 5.77, 0.68], [-1.923, 5.77, 2.04], [-1.923, 9.616, 2.04], [-5.77, 5.77, 2.04], [1.923, 5.77, 2.04], [-1.923, 1.923, 2.04], [-1.923, 7.693, 3.4], [-5.77, 3.846, 3.4], [-5.77, 7.693, 3.4], [1.923, 7.693, 3.4], [-1.923, 3.846, 3.4], [0.0, 3.846, 4.76], [0.0, 7.693, 4.76], [-3.846, 3.846, 4.76], [-3.846, 7.693, 4.76], [-3.846, 11.539, 4.76], [-0.034, 5.773, 6.123], [0.087, 9.613, 6.145], [-3.93, 5.75, 6.103], [-3.766, 9.632, 6.089], [-0.055, 1.919, 6.167], [1.985, 5.81, 7.376], [-1.826, 9.647, 7.463], [-2.035, 5.722, 7.453], [-5.836, 5.719, 7.519], [-1.911, 1.901, 7.668], [1.898, 3.899, 8.679], [-1.924, 7.686, 8.715], [-5.768, 3.804, 8.973], [2.0, 7.561, 8.978], [-2.021, 3.895, 9.001], [-0.059, 6.953, 9.919], [0.036, 4.55, 9.922], [-3.874, 8.016, 9.974], [-3.736, 10.651, 10.284], [-3.971, 4.496, 10.381], [-3.448, 10.94, 12.096], [-4.329, 4.152, 12.188], [-3.384, 6.248, 12.283], [-0.524, 2.262, 12.37], [0.464, 9.02, 12.396], [-5.397, 7.077, 12.41], [-2.365, 8.06, 12.422], [-1.496, 5.188, 12.439], [1.425, 6.098, 12.448], [-4.422, 8.93, 12.412], [2.258, 8.049, 12.452], [-2.33, 3.241, 12.455], [-6.346, 5.272, 12.435], [-0.515, 7.037, 12.46], [0.448, 4.213, 12.46], [-1.388, 9.851, 12.455], [-4.351, 4.214, 14.425], [-3.408, 10.916, 14.449], [-6.286, 5.146, 14.424], [-0.519, 2.266, 14.497], [-3.415, 6.124, 14.435], [-1.505, 5.179, 14.511], [-5.318, 7.079, 14.501], [-1.472, 9.972, 14.439], [-2.443, 8.028, 14.508], [0.452, 9.006, 14.512], [2.372, 8.033, 14.456], [1.423, 6.105, 14.523], [-2.438, 3.245, 14.46], [-4.347, 8.997, 14.469], [-0.501, 7.08, 14.518], [0.431, 4.198, 14.514], [-3.396, 10.924, 16.564], [-2.434, 8.043, 16.615], [0.448, 9.006, 16.62], [1.413, 6.118, 16.623], [-5.323, 7.077, 16.602], [-4.361, 4.197, 16.559], [-1.481, 5.161, 16.617], [-0.515, 2.27, 16.602], [0.442, 4.194, 16.591], [-6.286, 5.152, 16.539], [-3.405, 6.12, 16.579], [-2.44, 3.236, 16.567], [2.371, 8.043, 16.565], [-4.356, 9.001, 16.574], [-1.476, 9.968, 16.552], [-0.514, 7.083, 16.601], [-4.354, 9.004, 18.703], [-3.397, 6.119, 18.699], [-0.512, 7.085, 18.727], [0.45, 4.196, 18.699], [-6.282, 5.153, 18.672], [-1.474, 9.965, 18.7], [-2.439, 3.234, 18.696], [2.373, 8.042, 18.7], [-0.516, 2.271, 18.693], [-3.395, 10.925, 18.686], [-4.363, 4.194, 18.687], [0.444, 9.007, 18.716], [1.411, 6.122, 18.709], [-5.319, 7.078, 18.695], [-2.434, 8.045, 18.714], [-1.478, 5.16, 18.706], [-5.314, 7.078, 20.782], [-4.36, 4.195, 20.784], [-1.472, 5.161, 20.797], [-0.515, 2.274, 20.776], [-3.397, 10.925, 20.78], [-2.433, 8.041, 20.841], [0.448, 9.006, 20.836], [1.414, 6.122, 20.798], [2.37, 8.042, 20.838], [-4.357, 9.003, 20.835], [-1.476, 9.965, 20.851], [-0.512, 7.087, 20.864], [0.453, 4.198, 20.81], [-6.284, 5.156, 20.801], [-3.393, 6.119, 20.823], [-2.442, 3.238, 20.827]]}, "structure_relaxed_in_r2scan": {"lattice_angstrom": [[3.846, 7.693, 0.0], [-7.693, 3.846, 0.0], [0.896, 2.622, 37.351]], "species": ["N", "N", "N", "N", "Ti", "N", "Ti", "Ti", "Ti", "Ti", "N", "Ti", "N", "N", "Ti", "Ti", "Ti", "Ti", "Ti", "Ti", "Ti", "Ti", "N", "Ti", "N", "N", "N", "N", "N", "Ti", "N", "N", "Si", "Si", "Si", "Si", "Si", "Si", "Si", "Si", "Si", "Si", "Si", "Si", "Si", "Si", "Si", "Si", "Si", "Si", "Si", "Si", "Si", "Si", "Si", "Si", "Si", "Si", "Si", "Si", "Si", "Si", "Si", "Si", "Si", "Si", "Si", "Si", "Si", "Si", "Si", "Si", "Si", "Si", "Si", "Si", "Si", "Si", "Si", "Si", "Si", "Si", "Si", "Si", "Si", "Si", "Si", "Si", "Si", "Si", "Si", "Si", "Si", "Si", "Si", "Si", "Si", "Si", "Si", "Si", "Si", "Si", "Si", "Si", "Si", "Si", "Si", "Si", "Si", "Si", "Si", "Si", "N", "N", "Ti", "N", "N", "N", "N", "N", "N", "Ti", "Ti", "Ti", "Ti", "Ti", "Ti", "Ti", "Ti", "Ti", "N", "Ti", "N", "Ti", "Ti", "N", "Ti", "Ti", "N", "Ti", "N", "N", "N", "N", "N", "N", "N", "N", "N", "N", "N", "N", "Ti", "Ti", "Ti", "Ti", "Ti", "Ti", "Ti", "Ti", "N", "N", "N", "N", "N", "N", "N", "N", "Ti", "Ti", "Ti", "Ti", "Ti", "Ti", "Ti", "Ti", "N", "N", "N", "N", "N", "N", "N", "N", "Ti", "Ti", "Ti", "Ti", "Ti", "Ti", "Ti", "Ti"], "cartesian_positions_angstrom": [[-0.442, 1.57, -14.486], [-3.35, 10.231, -14.487], [0.508, 8.311, -14.439], [-5.266, 6.373, -14.434], [2.42, 7.362, -14.513], [1.474, 5.428, -14.429], [-4.304, 8.302, -14.489], [-2.405, 2.556, -14.49], [-6.17, 4.424, -14.49], [-1.4, 9.277, -14.498], [-2.381, 7.333, -14.416], [0.493, 3.507, -14.486], [-4.288, 3.488, -14.41], [-1.41, 4.459, -14.408], [-0.449, 6.383, -14.478], [-3.341, 5.379, -14.419], [-2.471, 7.462, -12.447], [-0.456, 1.557, -12.418], [-3.326, 10.263, -12.417], [-1.344, 4.337, -12.423], [-5.371, 6.379, -12.443], [1.582, 5.415, -12.434], [2.405, 7.362, -12.425], [0.585, 8.38, -12.388], [-6.189, 4.428, -12.412], [-1.497, 9.239, -12.416], [-2.307, 2.552, -12.409], [-4.312, 8.286, -12.377], [0.523, 3.506, -12.354], [-4.32, 3.362, -12.254], [-3.365, 5.479, -12.167], [-0.413, 6.364, -12.05], [-3.706, 5.112, -10.377], [-0.128, 6.668, -10.267], [-0.003, 9.274, -9.981], [-0.047, 1.22, -9.897], [-3.804, 10.376, -9.899], [-5.69, 5.723, -8.994], [1.849, 5.896, -8.964], [-1.937, 5.813, -8.942], [-1.933, 9.626, -8.715], [-1.927, 1.878, -8.686], [1.909, 3.867, -7.66], [-1.861, 3.891, -7.502], [-5.655, 3.893, -7.45], [-2.025, 7.675, -7.447], [1.855, 7.661, -7.372], [-0.078, 7.677, -6.088], [-3.77, 3.866, -6.098], [-3.938, 7.697, -6.137], [-7.662, 3.843, -6.13], [0.052, 3.847, -6.16], [0.0, 9.616, -4.76], [-3.846, 5.77, -4.76], [-3.846, 9.616, -4.76], [0.0, 1.923, -4.76], [0.0, 5.77, -4.76], [1.923, 5.77, -3.4], [-1.923, 1.923, -3.4], [-1.923, 5.77, -3.4], [-1.923, 9.616, -3.4], [-5.77, 5.77, -3.4], [1.923, 7.693, -2.04], [-1.923, 3.846, -2.04], [-1.923, 7.693, -2.04], [-5.77, 3.846, -2.04], [-5.77, 7.693, -2.04], [-3.846, 7.693, -0.68], [-7.693, 3.846, -0.68], [0.0, 3.846, -0.68], [0.0, 7.693, -0.68], [-3.846, 3.846, -0.68], [-3.846, 9.616, 0.68], [0.0, 1.923, 0.68], [0.0, 5.77, 0.68], [0.0, 9.616, 0.68], [-3.846, 5.77, 0.68], [-1.923, 5.77, 2.04], [-1.923, 9.616, 2.04], [-5.77, 5.77, 2.04], [1.923, 5.77, 2.04], [-1.923, 1.923, 2.04], [-1.923, 7.693, 3.4], [-5.77, 3.846, 3.4], [-5.77, 7.693, 3.4], [1.923, 7.693, 3.4], [-1.923, 3.846, 3.4], [0.0, 3.846, 4.76], [0.0, 7.693, 4.76], [-3.846, 3.846, 4.76], [-3.846, 7.693, 4.76], [-3.846, 11.539, 4.76], [-0.034, 5.774, 6.132], [0.091, 9.612, 6.139], [-3.926, 5.75, 6.1], [-3.77, 9.632, 6.089], [-0.056, 1.922, 6.162], [1.989, 5.801, 7.374], [-1.823, 9.634, 7.451], [-2.04, 5.723, 7.453], [-5.835, 5.725, 7.504], [-1.912, 1.902, 7.665], [1.924, 3.893, 8.69], [-1.918, 7.684, 8.72], [-5.76, 3.804, 8.947], [1.992, 7.565, 8.968], [-2.005, 3.894, 8.999], [-0.048, 6.933, 9.908], [0.044, 4.549, 9.905], [-3.847, 8.033, 9.989], [-3.723, 10.642, 10.274], [-3.991, 4.506, 10.384], [-3.44, 10.948, 12.057], [-4.335, 4.14, 12.176], [-3.381, 6.256, 12.262], [-0.53, 2.266, 12.366], [0.459, 9.025, 12.389], [-5.393, 7.066, 12.42], [-2.356, 8.073, 12.428], [-1.51, 5.191, 12.423], [1.434, 6.103, 12.437], [-4.437, 8.932, 12.397], [2.258, 8.05, 12.446], [-2.33, 3.239, 12.454], [-6.356, 5.281, 12.436], [-0.528, 7.048, 12.428], [0.45, 4.215, 12.428], [-1.383, 9.85, 12.459], [-4.357, 4.24, 14.432], [-3.405, 10.928, 14.491], [-6.29, 5.159, 14.42], [-0.501, 2.266, 14.499], [-3.412, 6.131, 14.422], [-1.531, 5.194, 14.502], [-5.295, 7.064, 14.502], [-1.472, 9.978, 14.428], [-2.455, 8.033, 14.51], [0.451, 9.009, 14.501], [2.365, 8.036, 14.441], [1.42, 6.102, 14.525], [-2.434, 3.246, 14.446], [-4.362, 9.0, 14.45], [-0.503, 7.081, 14.499], [0.435, 4.202, 14.498], [-3.39, 10.926, 16.551], [-2.439, 8.047, 16.599], [0.442, 9.007, 16.61], [1.401, 6.123, 16.606], [-5.324, 7.078, 16.592], [-4.372, 4.2, 16.538], [-1.479, 5.163, 16.602], [-0.521, 2.274, 16.591], [0.411, 4.218, 16.588], [-6.29, 5.143, 16.534], [-3.381, 6.111, 16.608], [-2.43, 3.258, 16.569], [2.369, 8.038, 16.563], [-4.366, 9.019, 16.59], [-1.482, 9.972, 16.533], [-0.503, 7.055, 16.588], [-4.365, 9.003, 18.693], [-3.402, 6.12, 18.682], [-0.522, 7.084, 18.706], [0.445, 4.196, 18.682], [-6.281, 5.156, 18.657], [-1.478, 9.966, 18.682], [-2.438, 3.236, 18.671], [2.368, 8.043, 18.682], [-0.538, 2.26, 18.687], [-3.395, 10.911, 18.663], [-4.369, 4.165, 18.685], [0.438, 9.021, 18.702], [1.428, 6.133, 18.677], [-5.303, 7.081, 18.68], [-2.434, 8.075, 18.678], [-1.5, 5.159, 18.684], [-5.324, 7.077, 20.762], [-4.364, 4.193, 20.764], [-1.48, 5.162, 20.772], [-0.512, 2.271, 20.758], [-3.399, 10.926, 20.754], [-2.432, 8.04, 20.825], [0.433, 9.006, 20.813], [1.411, 6.12, 20.773], [2.368, 8.048, 20.801], [-4.374, 8.982, 20.795], [-1.475, 9.961, 20.831], [-0.514, 7.096, 20.83], [0.478, 4.176, 20.776], [-6.3, 5.186, 20.776], [-3.423, 6.128, 20.755], [-2.437, 3.22, 20.773]]}}], "notes_on_the_results": {"notes": ["at hole barriers under 0.25 eV the Fermi level is inside r²SCAN's own valence band, whose holes may hold the barrier up"]}, "run_times": ["structure search with the learned potential PET-MAD, 7 runs (103 to 308 atoms): 346 to 1,323 s each on 16 vCPUs (AMD EPYC, Intel Xeon).", "r²SCAN relaxation in our DFT code (308 atoms): 220 s on 60 vCPUs (AMD EPYC).", "r²SCAN single point in our DFT code (308 atoms): 1,224 s on 60 vCPUs (AMD EPYC).", "r²SCAN relaxation in our DFT code (192 atoms): 173 s on 16 vCPUs (AMD EPYC).", "r²SCAN single point in our DFT code (192 atoms): 320 s on 16 vCPUs (Intel Xeon)."]}